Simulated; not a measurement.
{"step": "H2* → 2 H*", "covered_by": "PF3*, 4 in the cell, or 3.6 a nm²", "face": "Mo(110)", "about": "Part of a network of reactions for the thermal atomic layer deposition of Mo on itself. The slab was cut from the crystal at rev-vdW-DF2's lattice (a = 3.149 Å), and is 6.7 Å thick, with its lowest 50% of atoms held. In rev-vdW-DF2's tests of this slab with Cl, CO and an adatom, a finer k-mesh than the energies' moved an energy of adsorption by up to 0.03 eV (1.5%), a wider cell (where the site was the same) by 0.02 eV (0.8%), and more held layers by 0.02 eV (0.9%), where the percentages are of those energies' mean size. ", "method": "Plane-wave PAW DFT in our DFT code. rev-vdW-DF2 made the structures and vibrations, from starts that learned potentials proposed, and r²SCAN+rVV10, optB88-vdW and RPBE are single points on those structures. optB88-vdW is close kin to rev-vdW-DF2, so their agreement shows little. RPBE has no dispersion, so it binds large fragments too weakly, to the slab and to each other. A star marks what is adsorbed. Energies are electronic, with no zero-point energy unless they say so. PET-MAD ran with D3 dispersion. The slab is Mo64, with its lowest 32 atoms held, in a cell of 1.12 nm² by 22.5 Å, with a dipole correction. Its k-mesh is 2×2 shifted for structures and 3×3 for energies, which are extrapolated from a Gaussian smearing of 0.2 eV. Each energy had a search for lower electronic states. rev-vdW-DF2's also tested for a magnet, and the other methods have spin only where it found one. In a bond or a structure the slab's atoms are marked (s) and the layer's (l), and z is from the slab's highest atom under the layer alone. Atoms count as bonded within 1.22 times the sum of their covalent radii plus 0.1 Å, and hollows of different stacking aren't told apart. Wavenumbers are with the slab held still, so by the reduced mass the stretch of a bond to one of its atoms is too low, by up to about half where that atom is much the lighter. The layer is held still too, so the stretch of a heavy atom's bond to one of its light atoms can be several times too low. The layer's copies are spectators, and whatever the equation names is added to them. Every structure has that same count, which stay whole on the slab but are arranged anew, and its energy is taken against the layer alone, as its own search arranged it, which needn't be the lowest way. What is added can squeeze the spectators into the rest of a small cell, which can cost more than on a wide face at this coverage. Only a metal atom that is added, bare or in a complex, may bond to spectators, and not if one of its ligands is their like. Any other bond to one counts as another species, and so as another step. Whether such a layer would form, or last at a process's temperature, isn't tested here. Each reactant and product is at its lowest found, in a cell of its own with the whole layer. But H2* was sought by landing the free molecule, so a lower form may lie behind a barrier. A path may pass through such a form, and the values still count from the given one.", "the_layer_alone_in_rev-vdW-DF2": {"copies_by_their_bonds": {"P to 2 Mo": 4}}, "search": "The learned potential PET-MAD began 18 scans and 40 guesses with the bonds half made, tried tops in 112 further arrangements of the spectators, and refined the lowest. DFT tried 3 of its lowest paths, and a lower one may exist. Moves between sites, of the spectators too, are taken to be faster than the step.", "known_errors": ["Against 15 barriers of small molecules on Ru, Rh, Ir and NiAl, derived from measurements (three are those of functionals that match molecular beams, one of them RPBE), the mean absolute error was 0.41 eV (46% of the mean size) in rev-vdW-DF2, 0.50 (55%) in r²SCAN+rVV10, 0.35 (39%) in optB88-vdW and 0.16 (18%) in RPBE. On average rev-vdW-DF2 put the 7 from the gas 0.56 eV (77%) too low, the 5 splittings on the surface 0.29 eV (31%) too low and the 3 recombinations 0.28 eV (22%) too high. In rev-vdW-DF2, 29 differences between them of over 0.2 eV (0.87 on average) were 58% off, and 86% had the right sign. So rev-vdW-DF2 missed our pass mark (0.2 eV and 25%, with differences under 50% off and 85% right in sign). RPBE met it. Trends between faces are barely tested. No measured case had a halogen, a precursor or a large ligand, or was on Mo or a silicide.", "That check is of clean faces. Among spectators only two values were checked, water's binding among O on Ru and CO's barrier to burning among O on Rh (with 0.44 of a layer, against the measured 0.5), and the mean absolute error was 0.18 eV (20% of the mean size) in rev-vdW-DF2, 0.33 (37%) in r²SCAN+rVV10, 0.18 (21%) in optB88-vdW and 0.27 (30%) in RPBE. These are too few for a pass.", "A lower arrangement may exist. A fragment that is no step's reactant has seldom had such a start.", "Of 161 random states and tops on covered faces, a search twice as long from another seed found one lower by over 0.1 eV for 29 (18%), by 1.12 eV at most, and only a higher one for 25. It found one for 1 of the 2 that had none.", "In 14 random cases with no spin in the narrower cells, VASP's r²SCAN+rVV10 gave the saddles' heights over their two ends within 0.008 eV of this program's on average (1.0% of their mean size), and 0.04 eV at worst."], "outcome": "The top is a saddle that was converged on DFT's forces, with a negative curvature along its mode. DFT relaxations from its two sides gave the structures before and after it. Those could stop at 0.05 eV/Å, so either may be a shelf and no true minimum.", "top_above_the_reactants_eV": {"covered": {"rev-vdW-DF2": 0.12, "r²SCAN+rVV10": -0.05, "optB88-vdW": 0.18, "RPBE": 0.45, "range": "0.50 eV, 250% of their mean size (0.23 eV without RPBE)"}}, "top_above_the_free_molecule_eV": {"covered": {"rev-vdW-DF2": -0.36, "r²SCAN+rVV10": -0.51, "optB88-vdW": -0.28, "RPBE": -0.07, "range": "0.44 eV, 144% of their mean size (0.23 eV without RPBE)", "signs": "agree"}, "clean": {"rev-vdW-DF2": -0.33, "r²SCAN+rVV10": -0.45, "optB88-vdW": -0.27, "RPBE": -0.14}}, "top_above_the_products_eV": {"covered": {"rev-vdW-DF2": 1.04, "r²SCAN+rVV10": 1.1, "optB88-vdW": 1.0, "RPBE": 1.05, "range": "0.10 eV, 10% of their mean size (0.10 eV without RPBE)"}, "clean": {"rev-vdW-DF2": 1.08, "r²SCAN+rVV10": 1.18, "optB88-vdW": 1.08, "RPBE": 1.02}}, "reaction_energy_eV": {"covered": {"rev-vdW-DF2": -0.92, "r²SCAN+rVV10": -1.15, "optB88-vdW": -0.82, "RPBE": -0.59, "range": "0.56 eV, 64% of their mean size (0.33 eV without RPBE)", "signs": "agree"}}, "rise_of_the_top_from_the_clean_face_eV": {"rev-vdW-DF2": -0.03, "r²SCAN+rVV10": -0.07, "optB88-vdW": -0.01, "RPBE": 0.06, "range": "0.13 eV, of values near zero (0.06 eV without RPBE)", "signs": "differ, but only by RPBE's"}, "rates": {"about": "By transition-state theory, at kT/h over the highest in free energy of the top and the two sides, with no tunnelling, diffusion or count of equivalent paths. Where two fragments meet, a constant is per site, and is to be multiplied by both coverages. The adsorbate's atoms vibrate harmonically on a rigid slab, with imaginary modes and those under 50 cm⁻¹ raised to that, which understates the entropy of what is loosely bound. They leave out the layer's own vibrations and the entropy of its arrangements.", "°C": [200, 300, 400], "forward": {"rev-vdW-DF2_zero_point_change_to_the_top_eV": -0.09, "rev-vdW-DF2_prefactor_over_the_top_at_300_°C_per_s": "7.1e+12", "log10_rate_constant_per_s": {"rev-vdW-DF2": [12.4, 12.5, 12.6], "r²SCAN+rVV10": [13.0, 13.1, 13.1], "optB88-vdW": [11.8, 12.0, 12.2], "RPBE": [8.9, 9.6, 10.2], "range": [4.1, 3.5, 2.9], "range_without_RPBE": [1.2, 1.1, 0.9]}}, "backward": {"rev-vdW-DF2_zero_point_change_to_the_top_eV": -0.07, "rev-vdW-DF2_prefactor_over_the_top_at_300_°C_per_s": "2.6e+13", "log10_rate_constant_per_s": {"rev-vdW-DF2": [3.0, 4.9, 6.2], "r²SCAN+rVV10": [1.0, 3.3, 5.0], "optB88-vdW": [3.4, 5.3, 6.6], "RPBE": [2.9, 4.8, 6.2], "range": [2.4, 2.0, 1.6], "range_without_RPBE": [2.4, 2.0, 1.6]}}, "from_the_gas": {"about": "Of an ideal gas that is trapped at every collision, and then either leaves or takes this step, on 15 sites a nm². It assumes a free way to where the path begins, which may be a ready hole in the layer, so the real chance may be orders of magnitude lower.", "collisions_per_site_and_s_at_10_Pa": [57000.0, 52000.0, 48000.0], "log10_chance_per_collision_if_the_way_in_is_free": {"rev-vdW-DF2": [0.0, 0.0, 0.0], "r²SCAN+rVV10": [0.0, 0.0, 0.0], "optB88-vdW": [0.0, 0.0, -0.1], "RPBE": [-0.8, -0.9, -1.0], "range": [0.8, 0.9, 1.0], "range_without_RPBE": [0.0, 0.0, 0.1]}}}, "in_rev-vdW-DF2": {"apart": {"H2*": "H to 1 Mo (×2)", "H*": "H to 3 Mo"}, "along_the_path": {"before": {"eV_against_the_top_on_the_structures_mesh": -0.06, "parting_H1–H2_Å": 0.86, "bonded": "H to 1 Mo (×2)"}, "top": {"eV_against_the_top_on_the_structures_mesh": 0.0, "parting_H1–H2_Å": 1.03, "bonded": "H to 1 Mo (×2)"}, "after": {"eV_against_the_top_on_the_structures_mesh": -1.01, "parting_H1–H2_Å": 2.69, "bonded": "H to 3 Mo (×2)"}}, "at_the_top": {"bonds_to_the_slab_Å": {"H1–Mo(s)": [1.82], "H2–Mo(s)": [1.85]}, "bader_charge_e": -0.28, "bader_charges_e": {"H1": -0.16, "H2": -0.12}, "work_function_eV": {"the_layer_alone": 5.43, "with_it": 5.39}, "wavenumbers_cm-1": "611i 262 457 584 1598 1673", "to_the_nearest_spectators_Å": ["H2–P(l) 2.77", "H1–F(l) 3.08", "H2–F(l) 3.13"], "structure_Å": "H1 0.00 0.00 1.74; H2 -0.97 0.31 1.55; Mo(s) -0.01 0.49 -0.01; P(l) -3.59 0.95 2.17; F(l) 2.58 1.27 2.85; F(l) -1.68 -2.55 2.60"}}, "notes": ["Where a top lies below the reactants or the products, the barrier is only the rise to the higher of those."], "doubts": ["The barrier to getting through the layer from the gas has no estimate here, and may be what limits this step.", "Some of these results are doubtful; see the notes after them."], "notes_on_the_results": {"doubts": ["On PET-MAD 7 of 56 starts of H2* broke up, so it may split where it reaches the slab, as most of those starts put it in a ready hole in the layer. Its state is only the lowest that stayed whole."]}, "run_times": ["a search for a fragment's layers with the learned potential PET-MAD (100 atoms): 1,724 s on 16 vCPUs (AMD EPYC).", "anneals by molecular dynamics, and relaxations with a learned potential, and not DFT (80 atoms): 136 s on one shared H100.", "relaxations with a learned potential, and not DFT (80 atoms): 2 s on one shared H100.", "rev-vdW-DF2 relaxation of a slab in our DFT code, 4 runs (80 atoms): 126 to 213 s each on 16 vCPUs (AMD EPYC).", "rev-vdW-DF2 single point on a slab in our DFT code, with a search for lower electronic states, 3 runs (80 to 82 atoms): 33 to 1,053 s each on 16 vCPUs (AMD EPYC, Intel Xeon).", "a search for a fragment's poses with the learned potential PET-MAD (66 atoms): 113 s on 16 vCPUs (AMD EPYC).", "a search for a step's saddles with the learned potential PET-MAD, 2 runs (66 to 82 atoms): 154 to 1,283 s each on 16 vCPUs (AMD EPYC).", "a search for a fragment's poses among spectators with the learned potential PET-MAD (82 atoms): 533 s on 16 vCPUs (AMD EPYC).", "rev-vdW-DF2 search for a saddle and its ends in our DFT code, with the learned potential PET-MAD choosing the steps (82 atoms): 1,167 s on 16 vCPUs (Intel Xeon).", "r²SCAN+rVV10 single point on a slab in our DFT code, with a search for lower electronic states, 2 runs (80 to 82 atoms): 118 to 192 s each on 16 vCPUs (AMD EPYC).", "optB88-vdW single point on a slab in our DFT code, with a search for lower electronic states, 2 runs (80 to 82 atoms): 39 to 68 s each on 16 vCPUs (AMD EPYC, Intel Xeon).", "RPBE single point on a slab in our DFT code, with a search for lower electronic states, 2 runs (80 to 82 atoms): 34 to 47 s each on 16 vCPUs (AMD EPYC).", "rev-vdW-DF2 force constants of an adsorbate by finite differences in our DFT code (82 atoms): 139 s on 16 vCPUs (AMD EPYC)."]}